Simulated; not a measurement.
{"material": "amorphous La₂Ti₂O₇ on InGaAs₂", "family": "amorphous insulators on silicon, germanium and other cubic channels", "design": {"channel": "InGaAs2", "host": "Ti", "guest": "La", "share": 0.5, "nitrogen": 0}, "what": "one cell of amorphous La₂Ti₂O₇", "formula": "La18Ti18O63", "method": "Quenched from the melt with the learned potential PET-MAD, which also gave the vibrations, and relaxed with its cell in r²SCAN (our DFT code). The gap with vibrations is from one snapshot, so its difference from the gap at rest is noisy. A gap is at Γ. It passes over one filled level for every 20 anions, and up to as many empty ones that are spread over fewer than ten atoms. The optical permittivity is from r²SCAN in VASP.", "check_against_measurements": {"summary": "This method failed its check, against internal photoemission from one group on 12 channels and photoemission from seven groups on silicon. Between channels, a change in the insulator's conduction edge over the channel's valence edge was 0.68 eV off (root mean square), where 0.5 was allowed and predicting no change gives 0.70. A change of insulator was 0.69 eV off for electrons, against 0.64, and 0.87 for holes, against 0.92. Without silica, both were about twice as far off as predicting no change. Against internal photoemission, the conduction edges of insulators other than silica lay 0.5 eV too low on silicon, on average, and 0.5 eV too high on germanium. Barriers for holes were 0.7 eV too high on average, and Al₂O₃'s and HfO₂'s on silicon 0.9 to 2.3 eV too high. Nine of the alloy channels weren't compared, SiGe among them. The channel's gap, which the barrier for electrons subtracts, is unchecked, as are the density, the permittivity and the bonds.", "properties": {}}, "caveats": ["By our own rule, a cell is partly crystallised if its cations' strongest Bragg peak is over half a perfect crystal's. Glassy ones have 0.15 to 0.4 of it, and some lie between.", "The hybrid's gaps of these glasses can miss those of real films by about 2 eV either way. Silica's is 9.9 eV against a measured 8.9 (Afanas'ev and Stesmans, 2000)."], "quench_ps": 14.1, "partly_crystallised": false, "density_g_cm3": 4.879, "optical_permittivity_zz": 4.246, "gap_ev": {"r2scan": 3.638, "hse06": 4.833, "dielectric_dependent_pbe0": 5.463, "dielectric_dependent_pbe0_with_vibrations": 4.816}, "cations": {"La": {"anions_around": 7.389, "median_bond_angstrom": 2.511}, "Ti": {"anions_around": 5.056, "median_bond_angstrom": 1.88}}, "largest_force_left_ev_angstrom": 0.054, "structure_from_learned_potential": {"lattice_angstrom": [[11.443, 0.0, 0.0], [0.0, 11.443, 0.0], [0.0, 0.0, 11.443]], "sites_fractional": [["Ti", 0.0859, 0.6593, 0.5414], ["Ti", 0.8629, 0.0219, 0.8565], ["O", 0.9416, 0.9155, 0.9513], ["La", 0.6908, 0.948, 0.319], ["La", 0.1383, 0.3361, 0.5397], ["O", 0.7698, 0.3409, 0.5085], ["Ti", 0.3217, 0.2586, 0.8102], ["La", 0.7156, 0.6308, 0.2105], ["O", 0.0568, 0.149, 0.5648], ["O", 0.91, 0.6867, 0.0624], ["Ti", 0.2028, 0.7632, 0.8118], ["O", 0.5679, 0.9718, 0.4827], ["O", 0.3686, 0.096, 0.8598], ["La", 0.6764, 0.9222, 0.657], ["O", 0.5624, 0.5609, 0.8004], ["O", 0.1769, 0.6583, 0.1946], ["O", 0.3258, 0.6879, 0.7574], ["Ti", 0.4112, 0.0014, 0.4657], ["O", 0.811, 0.5021, 0.8338], ["O", 0.9351, 0.6095, 0.5709], ["La", 0.195, 0.0176, 0.9779], ["Ti", 0.5383, 0.2307, 0.6504], ["O", 0.6808, 0.5081, 0.0636], ["O", 0.8811, 0.6516, 0.3462], ["O", 0.2667, 0.4417, 0.215], ["O", 0.1015, 0.7779, 0.4356], ["O", 0.8276, 0.1176, 0.3985], ["O", 0.0366, 0.4065, 0.9345], ["La", 0.5174, 0.4179, 0.9746], ["O", 0.743, 0.708, 0.6699], ["Ti", 0.8047, 0.685, 0.5064], ["O", 0.5366, 0.4994, 0.334], ["La", 0.474, 0.7298, 0.8995], ["O", 0.4964, 0.2907, 0.1373], ["La", 0.3822, 0.5199, 0.6435], ["Ti", 0.6469, 0.2324, 0.1606], ["Ti", 0.0394, 0.2552, 0.8796], ["Ti", 0.2392, 0.55, 0.3225], ["O", 0.8194, 0.2489, 0.1936], ["La", 0.3528, 0.7971, 0.1627], ["O", 0.8755, 0.9909, 0.7016], ["O", 0.3643, 0.9206, 0.3352], ["Ti", 0.6481, 0.4297, 0.4391], ["Ti", 0.9442, 0.4861, 0.3234], ["La", 0.0031, 0.5361, 0.7686], ["Ti", 0.8313, 0.8056, 0.0113], ["O", 0.3977, 0.5915, 0.0259], ["O", 0.1214, 0.648, 0.8884], ["O", 0.7807, 0.4508, 0.313], ["O", 0.6793, 0.5894, 0.4726], ["O", 0.3105, 0.9387, 0.5735], ["O", 0.0127, 0.3418, 0.7082], ["O", 0.3534, 0.0204, 0.1143], ["O", 0.6339, 0.28, 0.3319], ["O", 0.5853, 0.7583, 0.3113], ["O", 0.4293, 0.114, 0.6288], ["Ti", 0.711, 0.6175, 0.7997], ["La", 0.1015, 0.9558, 0.5591], ["O", 0.7894, 0.8478, 0.161], ["O", 0.9686, 0.3245, 0.3761], ["Ti", 0.2595, 0.0403, 0.2638], ["O", 0.3535, 0.1317, 0.3936], ["O", 0.3575, 0.6628, 0.3312], ["O", 0.312, 0.3701, 0.9173], ["O", 0.296, 0.3255, 0.6699], ["O", 0.7156, 0.7296, 0.915], ["O", 0.4884, 0.9096, 0.7711], ["O", 0.6684, 0.1468, 0.6608], ["O", 0.982, 0.4707, 0.1775], ["O", 0.2779, 0.8181, 0.9507], ["O", 0.0947, 0.7581, 0.6711], ["O", 0.6258, 0.0777, 0.1718], ["O", 0.1701, 0.1871, 0.8272], ["O", 0.6787, 0.267, 0.0084], ["O", 0.1664, 0.5406, 0.6204], ["O", 0.3039, 0.4511, 0.4415], ["O", 0.2198, 0.1891, 0.2163], ["La", 0.1985, 0.5204, 0.0356], ["La", 0.8742, 0.2031, 0.6299], ["O", 0.4961, 0.2884, 0.7924], ["O", 0.1195, 0.0269, 0.3509], ["O", 0.2104, 0.9383, 0.7724], ["O", 0.47, 0.6684, 0.547], ["La", 0.4008, 0.314, 0.3118], ["O", 0.7891, 0.8389, 0.4811], ["La", 0.5284, 0.0319, 0.9928], ["La", 0.025, 0.1734, 0.2331], ["Ti", 0.5031, 0.651, 0.399], ["La", 0.841, 0.397, 0.0297], ["O", 0.0412, 0.1769, 0.0223], ["O", 0.717, 0.9818, 0.8816], ["O", 0.5368, 0.3626, 0.5459], ["O", 0.0891, 0.5383, 0.398], ["La", 0.0317, 0.7834, 0.2413], ["O", 0.5205, 0.8481, 0.0543], ["O", 0.8932, 0.1839, 0.8437], ["Ti", 0.3619, 0.9915, 0.7276], ["Ti", 0.8011, 0.2665, 0.3596], ["O", 0.1625, 0.9211, 0.1625]]}, "structure_after_r2scan": {"lattice_angstrom": [[11.699, -0.116, -0.385], [-0.116, 11.222, 0.232], [-0.385, 0.232, 11.346]], "sites_fractional": [["Ti", 0.0805, 0.6689, 0.5229], ["Ti", 0.8821, 0.0475, 0.9061], ["O", 0.9414, 0.9065, 0.9962], ["La", 0.6931, 0.9464, 0.3409], ["La", 0.1226, 0.3421, 0.5391], ["O", 0.7968, 0.3548, 0.4969], ["Ti", 0.3177, 0.2618, 0.8047], ["La", 0.7017, 0.6437, 0.2013], ["O", 0.0462, 0.1497, 0.5858], ["O", 0.8577, 0.684, 0.0518], ["Ti", 0.1992, 0.7647, 0.8063], ["O", 0.5664, 0.9643, 0.4944], ["O", 0.3675, 0.0969, 0.855], ["La", 0.6906, 0.912, 0.6979], ["O", 0.5579, 0.5591, 0.7945], ["O", 0.1848, 0.6555, 0.1794], ["O", 0.3167, 0.6863, 0.7578], ["Ti", 0.4157, 0.9971, 0.4684], ["O", 0.8155, 0.4946, 0.8454], ["O", 0.9334, 0.6061, 0.5451], ["La", 0.2036, 0.0186, 0.9795], ["Ti", 0.5428, 0.2215, 0.6613], ["O", 0.6697, 0.5522, 0.0048], ["O", 0.8848, 0.6565, 0.3079], ["O", 0.2306, 0.4174, 0.2075], ["O", 0.0858, 0.7964, 0.4176], ["O", 0.8238, 0.1114, 0.4305], ["O", 0.0426, 0.3869, 0.9708], ["La", 0.5168, 0.4115, 0.9695], ["O", 0.7703, 0.6734, 0.6926], ["Ti", 0.7907, 0.6774, 0.5375], ["O", 0.5394, 0.4842, 0.3288], ["La", 0.4718, 0.7225, 0.9045], ["O", 0.5018, 0.2827, 0.1384], ["La", 0.3685, 0.5199, 0.6466], ["Ti", 0.6524, 0.2317, 0.1698], ["Ti", 0.0332, 0.2654, 0.8741], ["Ti", 0.2266, 0.5397, 0.3126], ["O", 0.835, 0.2274, 0.1991], ["La", 0.3637, 0.7956, 0.1733], ["O", 0.8765, 0.9983, 0.7533], ["O", 0.3526, 0.9142, 0.3436], ["Ti", 0.6548, 0.408, 0.4384], ["Ti", 0.9346, 0.4999, 0.3102], ["La", 0.9786, 0.5541, 0.7529], ["Ti", 0.8015, 0.8312, 0.0158], ["O", 0.409, 0.5761, 0.0415], ["O", 0.1041, 0.6508, 0.8771], ["O", 0.7853, 0.4515, 0.2591], ["O", 0.6857, 0.5794, 0.4599], ["O", 0.3097, 0.9384, 0.5742], ["O", 0.0091, 0.351, 0.7214], ["O", 0.3715, 0.999, 0.0998], ["O", 0.6553, 0.2743, 0.3343], ["O", 0.5725, 0.7556, 0.3137], ["O", 0.4328, 0.1099, 0.6256], ["Ti", 0.7016, 0.6055, 0.8425], ["La", 0.1059, 0.9663, 0.5491], ["O", 0.7743, 0.852, 0.1715], ["O", 0.9781, 0.3282, 0.3692], ["Ti", 0.2493, 0.0399, 0.2654], ["O", 0.3693, 0.1314, 0.3796], ["O", 0.3585, 0.6371, 0.3327], ["O", 0.321, 0.4013, 0.8788], ["O", 0.2933, 0.3112, 0.656], ["O", 0.6954, 0.769, 0.8787], ["O", 0.4913, 0.9126, 0.7863], ["O", 0.6679, 0.1331, 0.6834], ["O", 0.9936, 0.4778, 0.1753], ["O", 0.2751, 0.7982, 0.9539], ["O", 0.087, 0.7632, 0.656], ["O", 0.6299, 0.075, 0.1792], ["O", 0.1742, 0.2039, 0.8476], ["O", 0.6819, 0.2896, 0.0219], ["O", 0.1619, 0.5459, 0.6125], ["O", 0.2897, 0.433, 0.4349], ["O", 0.2345, 0.1703, 0.1601], ["La", 0.216, 0.5315, 0.0179], ["La", 0.8652, 0.1958, 0.6413], ["O", 0.4959, 0.2828, 0.7948], ["O", 0.1303, 0.082, 0.3464], ["O", 0.2121, 0.9377, 0.7688], ["O", 0.4836, 0.6487, 0.5493], ["La", 0.397, 0.3171, 0.2994], ["O", 0.7776, 0.8349, 0.5106], ["La", 0.5306, 0.0245, 0.9987], ["La", 0.0622, 0.2461, 0.1883], ["Ti", 0.5084, 0.6333, 0.4002], ["La", 0.8386, 0.4218, 0.0382], ["O", 0.0219, 0.1336, 0.9977], ["O", 0.7401, 0.9952, 0.9376], ["O", 0.5553, 0.3467, 0.5453], ["O", 0.0899, 0.553, 0.3874], ["La", 0.0256, 0.7735, 0.2016], ["O", 0.5341, 0.8283, 0.0614], ["O", 0.877, 0.2119, 0.8509], ["Ti", 0.3648, 0.9901, 0.7286], ["Ti", 0.8276, 0.2542, 0.3575], ["O", 0.1711, 0.9209, 0.1736]]}, "run_times": ["r²SCAN and HSE06 on the channel's crystal in our DFT code (8 atoms): 279 s on 16 vCPUs (AMD EPYC).", "melt, quench and vibrations of the glass with PET-MAD, 6 runs (99 atoms): 1,944 to 2,293 s each on 4 vCPUs (AMD EPYC).", "r²SCAN relaxation of the glass in our DFT code, 6 runs (99 atoms): 175 to 718 s each on 16 vCPUs (AMD EPYC, Intel Xeon).", "levels of the glass in our DFT code, once with HSE06 and twice with dielectric-dependent PBE0, 6 runs (99 atoms): 275 to 429 s each on 16 vCPUs (AMD EPYC, Intel Xeon).", "melt and quench of the insulator on the channel with PET-MAD, 10 runs (232 atoms): 532 to 1,101 s each on 16 vCPUs (AMD EPYC, Intel Xeon).", "r²SCAN relaxation of the stack in our DFT code, 10 runs (232 atoms): 402 to 1,232 s each on 16 vCPUs (AMD EPYC, Intel Xeon)."]}